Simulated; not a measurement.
{"formula": "Cs2Sc2NpS6", "space_group": "C2/m", "property": "altermagnetism and spin splitting", "method": {"name": "r²SCAN+rVV10", "program": "dft", "known_error": "Its classing of a given order agreed with a second analysis for all 137 antiferromagnets in our tests, so it is as sure as the calculated order and structure."}, "notes": ["These values belong to the calculated collinear order, which may well not be the real one, and another order would have others.", "The values leave out spin–orbit coupling.", "The remaining notes are on the crystal's structure and ground state.", "A partly filled 5f shell has several states in r²SCAN, and a calculation can end in one that is up to 0.1 eV per atom above the lowest, with another gap and another ranking of the magnetic orders.", "The moments on neptunium are the spins alone, without the orbital moment, which opposes the spin and is usually as large or larger. The real moments on neptunium, and their order, may be quite different, or they may vanish.", "r²SCAN puts the filled 5f levels of neptunium too high and the empty ones too low, so the real gap may be much wider than r²SCAN's.", "With spin–orbit coupling a gap in r²SCAN+rVV10 is usually too narrow, so it needn't be nearer the real one than the gap without.", "r²SCAN+rVV10 can choose the wrong magnetic order, or give one to a crystal that really has none."], "caution": "The crystal's structure or ground state is in some doubt; see the notes after the results.", "structure": {"cell": {"a": 6.658, "b": 11.584, "c": 8.44, "beta": 105.23}, "sites": [["Cs", "4g", 0, 0.1664, 0], ["Sc", "4h", 0, 0.3334, 0.5], ["Np", "2c", 0, 0, 0.5], ["S", "4i", 0.2855, 0, 0.3254], ["S", "8j", 0.2288, 0.1711, 0.6737]], "relaxed_in": "r²SCAN+rVV10", "starting_structure": "a calculated one from the Alexandria database"}, "values": {"is_altermagnet": false, "largest_spin_moment_within_a_sphere_μB": 2.92}, "ground_state": {"method": "r²SCAN+rVV10", "program": "dft", "energy_above_hull_meV_per_atom": 0, "magnetic_order": "antiferromagnetic", "kind_of_order_is_decided_in_this_method": false}, "notes_on_the_results": {"notes": ["In the calculated order, spins are opposed in all of the Np–Np pairs at 6.66 Å and in half at 6.68 Å. The real crystal's pattern can be another.", "It isn't an altermagnet, since a translation takes one spin's atoms to the other's, which makes the two spins' bands the same at every k-point. None of the orders that were searched is one.", "The remaining notes are on the crystal's structure and ground state.", "The magnetic order is undecided, since the orders that were compared may have ended in different structures or states."]}}